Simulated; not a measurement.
{"formula": "Cu2ZnSnSe4", "space_group": "I-4", "property": "core-level binding energy in X-ray photoemission", "of": {"line": "Zn 2p3/2"}, "method": {"name": "HSE06 without the valence electrons' spin–orbit coupling, with a core electron taken out of one atom in a supercell of 64 atoms, and the valence electrons relaxed (ΔSCF)", "program": "dft", "known_error": "In our tests without moments, this calculation in HSE06 put 15 measured lines of elements past Ti too low by 0.4 to 2.8 eV, so only differences between one element's crystals should be set against measurements."}, "notes": ["Counted from the valence band's top, an energy tells as much of that top as of the atom's charge, and a spectrum that is counted from the Fermi level would lie higher.", "The energies are the calculation's own, with no measured line to set their scale. In the supercell, the DFT code's search for a lower state of the electrons was off. Satellites, vibrations and surfaces are left out.", "The remaining notes are on the crystal's structure and ground state.", "r²SCAN puts Cu's and Ag's filled d levels too high, so such a compound's gap is typically 0.6 to 1.1 eV too narrow, and can close."], "caution": "Some of these results are doubtful; see the notes after them.", "structure": {"cell": {"a": 5.699, "c": 11.383}, "sites": [["Cu", "2a", 0, 0, 0], ["Cu", "2c", 0, 0.5, 0.25], ["Zn", "2b", 0, 0, 0.5], ["Sn", "2d", 0, 0.5, 0.75], ["Se", "8g", 0.2332, 0.2591, 0.1201]], "relaxed_in": "r²SCAN", "starting_structure": "a calculated one from the Materials Project"}, "values": {"binding_energy_from_the_valence_band_top_eV": null, "counted_from": "the valence band's top"}, "ground_state": {"method": "r²SCAN", "program": "dft", "energy_above_hull_meV_per_atom": 6, "magnetic_order": "none"}, "notes_on_the_results": {"notes": ["The hole leaves the supercell charged, and the permittivity with which that is corrected for couldn't be calculated. So the energies are too low, by up to about 1.5 eV in a supercell of the usual size, and aren't counted as this crystal's values. The range over the sites needs no such correction.", "These are the figures that aren't counted. Zn 1018.73 eV. The same calculation in plain r²SCAN gives 1024.51 eV. Part of that difference is the core's own, and alike in all of the element's crystals."]}, "run_times": {"this_property": ["HSE06 single point (8 atoms, 72 k-points): 20 s on 16 vCPUs (AMD EPYC).", "HSE06 ΔSCF core-level binding energy from a ground state and a spin-polarised core-hole run (64 atoms, 9 k-points): 51 min on 32 vCPUs (Intel Xeon).", "r²SCAN single point (8 atoms, 72 k-points): 8 s on 4 vCPUs (AMD EPYC).", "r²SCAN ΔSCF core-level binding energy from a ground state and a spin-polarised core-hole run (64 atoms, 9 k-points): 4.0 min on 16 vCPUs (AMD EPYC).", "Together these used 28 vCPU-hours."]}}